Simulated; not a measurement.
{"formula": "ScCr2S4", "space_group": "Imma", "property": "band gap", "method": {"name": "HSE06, without phonons or spin–orbit coupling", "program": "dft", "known_error": "In our tests HSE06 and r²SCAN disagreed on which magnets are half-metals, as on Co₂MnSi and Co₂FeSi, and we have no test of one spin's gap against measurement."}, "notes": ["HSE06 exaggerates a metal's splitting of the spins, and can make a half-metal of one that really has no such gap, or no moments.", "The calculation keeps the crystal's symmetry, so it could miss a gap that needs orbitals or charges to order, or atoms to pair.", "The remaining notes are on the crystal's structure and ground state.", "Without a U, r²SCAN can turn an insulating sulfide or selenide with moments into a metal, as r²SCAN did GaV₄S₈ in our tests, though most such metals had no gap in HSE06 either.", "r²SCAN can give a metal moments that are too large, or that the real one lacks, and can choose the wrong order."], "caution": "The crystal's structure or ground state is in some doubt; see the notes after the results.", "values": {"band_gap_eV": 0.0, "gap_of_one_spin_eV": 2.3}, "structure": {"cell": {"a": 7.295, "b": 8.216, "c": 8.662}, "sites": [["Sc", "4e", 0, 0.25, 0.7191], ["Cr", "4a", 0, 0, 0], ["Cr", "4c", 0.25, 0.25, 0.25], ["S", "8h", 0, 0.0589, 0.2673], ["S", "8i", 0.2203, 0.25, 0.9596]], "relaxed_in": "r²SCAN", "starting_structure": "a calculated one from the Alexandria database"}, "ground_state": {"method": "r²SCAN", "program": "dft", "energy_above_hull_meV_per_atom": 67, "band_gap_eV": 0.0, "magnetic_order": "ferromagnetic", "kind_of_order_is_decided_in_this_method": false}, "notes_on_the_results": {"notes": ["It is a half-metal in HSE06: the minority spin has a gap of 2.30 eV, with the Fermi level about 1.7 eV above the gap's lower edge.", "In r²SCAN it is a half-metal too.", "The remaining notes are on the crystal's structure and ground state.", "The magnetic order is undecided, since the lowest states are too close to rank with confidence."]}, "run_times": {"this_property": ["HSE06 single point with band energies, 2 runs (14 atoms, 4×4×4 k-mesh, bands at 11 k-points, spin-polarised): 73 to 77 s each on 16 vCPUs (AMD EPYC).", "PBEsol+U single point, 2 runs (14 atoms, 16 k-points, spin-polarised): 8 to 12 s each on 4 vCPUs.", "PBEsol+U search for the lowest filling of the orbitals (14 atoms, 16 k-points, spin-polarised, light settings): 56 s on 4 vCPUs (AMD EPYC).", "Together these used 45 vCPU-minutes."]}}